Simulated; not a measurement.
{"formula": "YSc3O6", "space_group": "P2_1/m", "property": "point defect", "of": {"defect": "O vacancy", "site": ["O", "2e", 0.465, 0.25, 0.102]}, "method": {"name": "r²SCAN supercell at one k-point, searched from several starting structures in PBEsol, corrected for its size, and set against HSE06's band edges", "program": "VASP 6.6.1, with our DFT code for the band edges and the permittivity, and pydefect 0.10.1 for the correction", "known_error": "Seven anion vacancies' levels were 0.6 eV from measured ones on average; formation energies were 0.5 eV off for Schottky and Frenkel pairs, nearly all in halides, and a like calculation of neutral oxygen vacancies was 0.8 eV off."}, "notes": ["The remaining notes are on the crystal's structure and ground state.", "The gap in r²SCAN is typically 20 to 30% too narrow, by our tests."], "caution": "Some of these results are doubtful; see the notes after them.", "structure": {"cell": {"a": 8.65, "b": 3.183, "c": 8.791, "beta": 108.04}, "sites": [["Y", "2e", 0.0567, 0.25, 0.1948], ["Sc", "2e", 0.1676, 0.25, 0.5907], ["Sc", "2e", 0.4519, 0.25, 0.3308], ["Sc", "2e", 0.677, 0.25, 0.0091], ["O", "2e", 0.1179, 0.25, 0.9559], ["O", "2e", 0.3975, 0.25, 0.5584], ["O", "2e", 0.465, 0.25, 0.102], ["O", "2e", 0.7219, 0.25, 0.7703], ["O", "2e", 0.7949, 0.25, 0.2573], ["O", "2e", 0.9243, 0.25, 0.5924]], "relaxed_in": "r²SCAN", "starting_structure": "a calculated one from the Alexandria database"}, "values": {"host_band_gap_eV": 4.27, "stable_charges": [2, 1, 0], "further_charges_may_be_stable": true, "transition_levels": [{"charges": "+2/+1", "above_valence_band_eV": 3.3, "below_conduction_band_eV": 0.97}, {"charges": "+1/0", "above_valence_band_eV": 3.91, "below_conduction_band_eV": 0.36}], "formation_energy_with_fermi_level_at_valence_band_top_eV": {"+2": -7.01, "+1": -3.71, "0": 0.2}, "formation_energy_with_fermi_level_in_mid_gap_eV": -2.75, "growth_for_these_energies": {"favours_the_defect": "most", "chemical_potentials_from_elements_at_0_K_eV": {"O": -6.43}, "in_equilibrium_with": ["the phases into which the crystal would decompose, in its place", "elemental Sc", "solid Y₃ScO₆ (structure by analogy)"]}, "opposite_growth": {"chemical_potentials_from_elements_at_0_K_eV": {"O": -1.1}, "in_equilibrium_with": ["the phases into which the crystal would decompose, in its place", "O₂ gas at 1000 K and 1 bar"], "adds_to_formation_energy_eV": 5.33}, "unpaired_electrons": {"+2": 0, "+1": 1, "0": 0}, "capture_of_a_carrier": {"charge_before": 1, "captures": "hole", "zero_phonon_line_eV": 3.3, "relaxation_energy_eV": 1.08, "mean_phonon_energy_meV": 56, "huang_rhys_factor": 19.2, "classical_barrier_to_nonradiative_capture_eV": 1.15, "emission_peak_if_radiative_eV": 2.22, "emission_width_at_300_K_eV": 0.65}}, "ground_state": {"method": "r²SCAN", "program": "our DFT code", "energy_above_hull_meV_per_atom": 42, "magnetic_order": "none"}, "notes_on_the_results": {"notes": ["Charges from +2 to 0 were calculated, in a supercell of 80 atoms whose images lie 10.2 Å apart. There, at one mean-value k-point, away from Γ, VASP relaxed eight defect structures with PBEsol, and then, with r²SCAN, the best at each charge that the defect held. A relaxation stops, often at its first step in the second functional, once it is predicted to gain under 4 meV more in the first or 8 meV in the second, and that gain is counted. One that runs out of steps may have up to 50 meV left. The size correction (after Kumagai and Oba) uses a static permittivity of 18 to 22 by axis. Of three sites it is on the one that is lowest at a charge of +2, by 0.61 and 1.00 eV in PBEsol. Its other charges were started only there, and on another site its levels may differ. Of the six sites that O has, only three were calculated.", "Aligned by the mean electrostatic potential, HSE06's valence-band top lies 0.70 eV below r²SCAN's, and its conduction-band bottom 0.37 eV above r²SCAN's, whose gap is 3.20 eV with the supercell's settings. Unless it is said below, a deep level stays put while those edges move, so its depth changes by that edge's shift.", "At a charge of +2, its 4 nearest Sc (at first 2.05 to 2.23 Å away) move about 0.15 Å outwards. At a charge of +1, with one unpaired electron and 77% of the atoms' spin on three Sc, its 4 nearest Sc (at first 2.05 to 2.23 Å away) move about 0.05 Å outwards. At a charge of 0, its 4 nearest Sc (at first 2.05 to 2.23 Å away) move by under 0.05 Å on average.", "These energies put the crystal 42 meV per atom above its competing phases of other formulas, so it is taken as level with them, which narrows the chemical potentials' range or fixes them.", "At a charge of +1 the defect can capture a hole from the valence-band top, which frees 3.30 eV. The atoms then move, by 2.2 amu^½ Å in mass-weighted distance, and give 1.08 eV to phonons, so the emission peaks at 2.22 eV. Of that relaxation, 0.34 eV is the correction for the cell's size, mostly for the ions' polarisation beyond it. The motion and its forces are only those within the cell. By the forces that set off that motion, the phonons' mean energy is 56 meV, and so the Huang–Rhys factor is 19. That makes the band 0.58 eV wide at half its height in the cold, and 0.65 eV at 300 K. The two states' parabolas cross 1.1 eV up, which is the classical barrier to capture without light. Any error in HSE06's gap passes into these energies. Stiff modes rule the phonons' mean energy, so the Huang–Rhys factor is a lower bound. The hole is taken from its band's edge, though by this method it first traps itself in this crystal, by 0.32 eV, which would lower the zero-phonon line by as much. In our tests in GaN, this method's emission peaks were 0.15 to 0.9 eV too low.", "No run was made at a negative charge, since the search stops where PBEsol shows no level of the defect's own for more electrons, so such a state isn't ruled out.", "O₂ is taken as no richer than at 1000 K and 1 bar, and all else is at 0 K. With the Fermi level less than 3.71 eV above the valence-band top its energy is below zero, so it would form until it had pushed the Fermi level back.", "HSE06 often makes so wide a gap too narrow, by a few tenths of an eV or, in the widest, by over 2 eV, so levels may lie further from one edge or both than is given, and one just inside the true gap may be missed. The edges' error also passes into the formation energies of charged states, and of those with a shallow or localised carrier."]}, "run_times": {"this_property": ["Our DFT code, r²SCAN single point (20 atoms, 48 k-points): 11 s on 4 vCPUs (Intel Xeon 6975P-C).", "Our DFT code, HSE06 single point (20 atoms, 30 k-points): 38 s on 16 vCPUs (Intel Xeon).", "Our DFT code, r²SCAN single point with band energies (20 atoms, 84 k-points, bands at 4 k-points): 5 s on 16 vCPUs (AMD EPYC).", "Our DFT code, r²SCAN DFPT Γ-point phonons, permittivity and Born charges with their ground state (20 atoms, 48 k-points, further k-points of its own for the field's response): 5 s on one H100 GPU.", "pydefect, finite-size charge corrections, 10 runs: 2 to 3 s each on 4 vCPUs, summing to 22 s.", "Its runs, timed or not, include those on the perfect crystal, and any on an element, but not those behind its hull of competing phases."]}}